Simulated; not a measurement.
{"fragment": "B2", "formula": "B2", "face": "Al₃Ti(110)", "about": "Part of a survey of atoms and small clusters of C, B, Si and P, some with N or O, which a precursor or co-reactant might leave in the thermal atomic layer deposition of Al3Ti on itself. The slab was cut from the crystal at rev-vdW-DF2's lattice (a = 3.833, c = 8.610 Å), and is 8.1 Å thick, with its lowest 57% of atoms held and Al outermost. In rev-vdW-DF2 it had the lowest surface energy of 23 endings of 9 low-index faces that aren't polar, each in its smallest cell, at chemical potentials midway between those of the film's equilibria with its two neighbouring solids. In rev-vdW-DF2's tests of this slab with Cl, CO and an adatom, a finer k-mesh than the energies' moved an energy of adsorption by up to 0.03 eV (1.9%), a wider cell (where the site was the same) by 0.007 eV (0.5%), and more held layers by 0.07 eV (4.5%), where the percentages are of those energies' mean size.", "method": "Plane-wave PAW DFT. rev-vdW-DF2 made the structures and vibrations, from starts that learned potentials proposed, and r²SCAN+rVV10, optB88-vdW and RPBE are single points on those structures. optB88-vdW is close kin to rev-vdW-DF2, so their agreement shows little, and RPBE has no dispersion, so it binds large fragments too weakly. A star marks what is adsorbed. Each fragment is alone in its cell on a clean face, where a film that grows is crowded and rough. Energies are electronic, with no zero-point energy unless they say so. The slab is Al66Ti18, with its lowest 48 atoms held, in a cell of 1.40 nm² by 22.5 Å, with a dipole correction. Its k-mesh is 2×2 shifted for structures and 3×3 shifted for energies, which are extrapolated from a Gaussian smearing of 0.2 eV. Each energy had a search for lower electronic states. rev-vdW-DF2's also tested for a magnet, and the other methods have spin only where it found one. Free molecules and solids were relaxed in rev-vdW-DF2 too, in cells and meshes of their own, and each method has one cutoff for them and the slab. Atoms count as bonded within 1.22 times the sum of their covalent radii plus 0.1 Å, and hollows of different stacking aren't told apart. Wavenumbers are with the slab held still, so by the reduced mass the stretch of a bond to one of its atoms is too low, by up to about half where that atom is much the lighter.", "search": "The learned potential PET-MAD relaxed 40 starts, which were made by docking it at random sites. It then tried 16 changes to the lowest. Another learned potential relaxed 48 more starts. DFT relaxed 2 of the proposed structures.", "known_errors": ["Against 9 binding energies of H, O and small molecules on Ru, Rh and Ir, derived from measurements, the mean absolute error was 0.33 eV (29% of the mean size) in rev-vdW-DF2, 0.49 (43%) in r²SCAN+rVV10, 0.33 (29%) in optB88-vdW and 0.29 (25%) in RPBE. In rev-vdW-DF2, all of them were too strong. RPBE's error is mostly that of NH₃ and two alkanes, which it binds too weakly or not at all. In rev-vdW-DF2, 7 differences between them of over 0.2 eV (0.61 on average) were 25% off, and 100% had the right sign. So rev-vdW-DF2 missed our pass mark (0.2 eV and 25%, with differences under 50% off and 85% right in sign). Trends between faces are barely tested. No measured case had a halogen, a precursor or a large ligand, or was on Mo or a compound.", "No measured case had B, Si, P, a bare cluster or a C–C scission, and the error in an energy of formation grows with each atom.", "A random 75 early fragments were searched again, about three times as hard and from another seed. In rev-vdW-DF2 that found a state over 0.1 eV lower (3% of a mean formation energy) in 6 of them, by at most 0.8 eV. The larger ones among them had had about 50 to 65 starts on PET-MAD, where later ones have 112."], "formation_energy_eV": {"reaction": "2 BH3(g) → B2* + 3 H2(g)", "rev-vdW-DF2": -1.43, "r²SCAN+rVV10": -1.39, "optB88-vdW": -1.23, "RPBE": -0.99, "range": "0.44 eV, 35% of their mean size (0.20 eV without RPBE)", "signs": "agree"}, "formation_energy_per_atom_eV": {"rev-vdW-DF2": -0.71, "r²SCAN+rVV10": -0.69, "optB88-vdW": -0.61, "RPBE": -0.5}, "in_rev-vdW-DF2": {"bonded": "B to 3 Al and 1 Ti (×2)", "bonds_to_the_slab_Å": {"B1–Al(s)": [2.1, 2.25, 2.25], "B1–Ti(s)": [2.32], "B2–Al(s)": [2.1, 2.25, 2.25], "B2–Ti(s)": [2.33]}, "own_bonds_Å": {"B1–B2": 1.65}, "bader_charge_e": -3.37, "bader_charges_e": {"B1": -1.69, "B2": -1.69}, "work_function_eV": {"clean": 4.3, "with_it": 4.33}, "d_band_centre_of_the_bonded_atoms_when_clean_eV": 1.23, "largest_move_of_a_slab_atom_Å": 0.47, "wavenumbers_cm-1": "307 449 454 480 572 847", "poses_and_their_eV_above_it_on_the_structures_mesh": [["B to 3 Al and 1 Ti (×2)", 0.0], ["B to 2 Al and 1 Ti; B to 3 Al and 1 Ti", 0.7]], "structure_Å": "B1 0.00 0.00 0.36; B2 1.65 0.00 0.36; Ti(s) -1.81 0.00 -1.09; Al(s) 0.83 0.00 -1.57; Al(s) -0.54 2.17 0.08; Al(s) -0.53 -2.17 0.08; Ti(s) 3.47 0.00 -1.09; Al(s) 2.19 -2.17 0.08; Al(s) 2.18 2.16 0.08"}, "run_times": ["a search for a fragment's poses with the learned potential PET-MAD (86 atoms): 101 s on 16 vCPUs (Intel Xeon).", "relaxations with a learned potential, and not DFT (86 atoms): 6 s on one shared H100.", "rev-vdW-DF2 relaxation of a slab, 3 runs (84 to 86 atoms): 22 to 76 s each on 16 vCPUs (AMD EPYC, Intel Xeon).", "rev-vdW-DF2 single point on a slab, with a search for lower electronic states, 3 runs (84 to 86 atoms): 23 to 355 s each on 16 vCPUs (AMD EPYC).", "r²SCAN+rVV10 single point on a slab, with a search for lower electronic states, 2 runs (84 to 86 atoms): 110 to 214 s each on 16 vCPUs (AMD EPYC, Intel Xeon).", "optB88-vdW single point on a slab, with a search for lower electronic states, 2 runs (84 to 86 atoms): 34 to 43 s each on 16 vCPUs (AMD EPYC).", "RPBE single point on a slab, with a search for lower electronic states, 2 runs (84 to 86 atoms): 27 to 31 s each on 16 vCPUs (AMD EPYC).", "rev-vdW-DF2 force constants of an adsorbate by finite differences in the DFT code (86 atoms): 147 s on 16 vCPUs (AMD EPYC)."]}